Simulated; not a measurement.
{"formula": "BaMgSbF", "space_group": "P4/nmm", "property": "effective masses", "method": {"name": "r²SCAN+rVV10 without spin–orbit coupling or phonons, as the bare bands' conductivity masses, averaged over each edge's carriers at 300 K", "program": "The DFT code and BoltzTraP2 26.3.1", "known_error": "In our tests against HSE06 with spin–orbit coupling, r²SCAN's mean masses were 8% off for the electrons of 12 semiconductors and 13% off for the holes of nine, which were mostly too light."}, "notes": ["A carrier's mass is the harmonic mean over directions.", "The distance to the next band is the least at one k-point, among the states within 0.1 eV of the edge.", "Spin–orbit coupling on its heavy atoms can change the masses markedly.", "Spin–orbit coupling splits a degenerate valence top, and can make the holes' density-of-states mass lighter.", "Values are capped at 50 mₑ. A heavier mass is only rough, and the interpolation's noise can make it far too light.", "The remaining notes are on the crystal's structure and ground state.", "The gap in r²SCAN+rVV10 is typically 20 to 30% too narrow, by our tests.", "With spin–orbit coupling a gap in r²SCAN+rVV10 is usually too narrow, so it needn't be nearer the real one than the gap without."], "structure": {"origin_choice": 2, "cell": {"a": 4.596, "c": 9.705}, "sites": [["Ba", "2c", 0.25, 0.25, 0.3616], ["Mg", "2a", 0.75, 0.25, 0], ["Sb", "2c", 0.25, 0.25, 0.8225], ["F", "2b", 0.75, 0.25, 0.5]], "relaxed_in": "r²SCAN+rVV10", "starting_structure": "a calculated one, made by putting other elements into a structure from the Materials Project or the Crystallography Open Database and relaxing it with the learned potential PET-OMat"}, "values": {"electron_mass_mₑ": 0.39, "electron_masses_by_direction_mₑ": {"in the ab plane": 0.32, "along c": 0.72}, "electron_density_of_states_mass_mₑ": 0.4, "effective_density_of_conduction_states_at_300_K_per_cm3": 6.4e+18, "conduction_bottom_at": "Γ", "distance_to_the_next_conduction_band_eV": 0.44, "hole_mass_mₑ": 0.62, "hole_masses_by_direction_mₑ": {"in the ab plane": 0.41, "along c": "over 50"}, "hole_density_of_states_mass_mₑ": 3.8, "effective_density_of_valence_states_at_300_K_per_cm3": 1.9e+20, "valence_top_at": "Γ", "distance_to_the_next_valence_band_eV": 0.0}, "ground_state": {"method": "r²SCAN+rVV10", "program": "dft", "energy_above_hull_meV_per_atom": 0, "magnetic_order": "none"}, "notes_on_the_results": {"notes": ["Holes, whose edge lies at Γ: 0.41 mₑ in the ab plane and 76 along c, with a harmonic mean of 0.62. Their density-of-states mass, with all bands and valleys, is 3.81 mₑ. Two bands meet at the edge."]}, "run_times": {"this_property": ["r²SCAN+rVV10 single point with band energies, 2 runs (8 atoms, 75 k-points): 7 s (bands at 1 k-point) and 10 s (bands at 40 k-points) on 4 vCPUs (AMD EPYC).", "r²SCAN+rVV10 single point with band energies, 5 runs (8 atoms, 75 k-points): from 7 s (bands at 249 k-points) to 10 s (bands at 320 k-points) on 16 vCPUs (AMD EPYC), summing to 45 s.", "BoltzTraP2, band interpolation and Boltzmann transport (8 atoms, 4 bands, 636 irreducible k-points): 17 s on 4 vCPUs (AMD EPYC).", "Together these used 14 vCPU-minutes."]}}